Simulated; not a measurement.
{"property": "formation energy and charge levels of a defect in a 2D semiconductor or insulator", "host": "monolayer MoS₂ (2H)", "formula": "MoS2", "defect": "Nb on a site of Mo beside C on a site of S", "symbol": "Nb_Mo–C_S", "series": ["Atoms on a site of Mo, beside C on a site of S, in monolayer MoS₂, with what is put in changing", "Monolayers with Nb on the site of a cation beside C on the site of an anion, with the host changing"], "method": "Plane-wave PAW DFT in our DFT code, on a free-standing monolayer that repeats only in its plane, with no symmetry and no vibrations. r²SCAN+rVV10 made 82 rough relaxations in a cell of 48 sites at one k-point, from different sites, remade bonds, random moves and net spins, and from the lowest neutral shapes among 120 relaxations in the learned potential PET-MAD and in another. r²SCAN+rVV10 relaxed the lowest few at each charge in the main cell of 108 sites at Γ, and HSE06, which has no dispersion here, relaxed the lowest few of those, and each charge's shape at the next. r²SCAN+rVV10 also tried HSE06's lowest. rev-vdW-DF2 relaxed only r²SCAN+rVV10's lowest, or failing that HSE06's. Each of these three functionals has its own lattice, which is held. Forces were brought under 0.025 eV/Å. The charges from −2 to +2 were tried. The screened hybrid is a single point on HSE06's structure. It is r²SCAN with a share of exact exchange that follows the sheet's calculated screening, from 6% at short range to 100% at long range. Spin–orbit coupling is only in the values that name it, which are single points with any moment along the normal. Each listed charge's lowest state in the main cell was tested by our DFT code's search for lower electronic states. A charged cell is corrected to a lone defect by our own form of the dielectric-slab correction (after Komsa and others, Phys. Rev. X 4, 031044), with r²SCAN+rVV10's static polarisabilities and the far atoms' potentials.", "lab_check_and_known_error": "This kind missed its lab check for levels, sites and ionisation energies, and passed it for the type of doping. The levels were measured by tunnelling in Mo and W dichalcogenides on substrates, while these sheets are free, and are themselves uncertain by 0.1 to 0.35 eV. With spin–orbit shifts added, HSE06's one-electron levels missed 21 measured depths by 0.30 eV on average (14% of the gap, against a mark of 10%), mostly by being shallower, and ordered 87% of clearly different pairs rightly. Its charge transition levels missed 12 by 0.29 eV (15%), the screened hybrid's by 0.27 (14%), and both ordered only 55% rightly. HSE06 had the measured type of doping in 24 of 26 cases, and the site, shape or spin in 10 of 14, some of them measured on thicker crystals, and two hosts' ionisation energies missed by 3% on average. Before doubtful measurements were set aside those were 25 of 29, 10 of 15 and, for three hosts, 6%. No formation energy was checked against a measurement. In r²SCAN+rVV10, and mostly in Mo and W dichalcogenides, a cell about twice as large moved formation energies and levels by 0.02 eV on average (under 1% of the mean energy or gap), though a shallow carrier's can move by 0.2. In that functional VASP repeated 49 formation energies to 0.02 eV on average (0.7% of their mean size), and 99 levels to under 0.01 eV (0.3% of the gap). In 59 cases from across this kind, a search with three times the starts found an HSE06 state that was over 0.1 eV lower (4% of a typical gap) at 10 of 195 charges, by up to 0.85 eV, though at none in a Mo or W dichalcogenide.", "definitions": "A defect counts as named while its guests stay near their sites and no other atom leaves its own by most of a bond. Other defects of the same atoms, such as swaps, weren't searched in full. Charge transition levels are thermodynamic, between the lowest shapes and spins found at each charge, and include the weakly screened energy of charging a sheet in vacuum. Of the band gaps, only the screened hybrid's and G₀W₀'s have that energy too, so a level just beyond another method's edge (a negative depth) can be inside a free sheet's gap. The screened hybrid's depths can be a few tenths of an eV too large, as its gap is mostly wider than G₀W₀'s and lacks spin–orbit coupling. A substrate or a dielectric would narrow the gap, and make donors and acceptors shallower. A carrier spreads over the cell if its mean weight on the outer half of the atoms is over 60% of that on all. A charge that is only such a carrier isn't counted, and a method that doesn't hold a charge has no value for its levels. A defect that is positive at mid-gap acts as a donor, and one that is negative as an acceptor, while a neutral one may still be a deep trap. There two charges are given where a level lies within 0.1 eV, and a neutral defect's spread carrier counts as given up. The screening length is 2π times the in-plane polarisability. One-electron levels are Kohn–Sham eigenvalues above that method's valence band, aligned by the far atoms with no charge correction. They're among the ten bands on either side of the last filled one, less those that spread over the cell. Without spin or spin–orbit coupling each holds two electrons. HSE06's solid reservoirs have r²SCAN+rVV10's cells, which are scaled to its own minimum unless they hold layers, chains or molecules. In a limit that is rich in one of the host's elements, the monolayer sets the other's, and no further compound is considered. A method in which the monolayer is unstable against its elements has no such limits. Heights count from the bent sheet, and nearest atoms are in Å from the defect's middle, with z along the normal. Moments are Hirshfeld's. A small v is a vacancy.", "notes": ["At the charge +2, r²SCAN+rVV10 didn't hold a further hole at the defect.", "In HSE06 the charge +1 is stable over less than 0.15 eV, which is within the method's error.", "In the screened hybrid the charge -2 is stable over less than 0.15 eV, which is within the method's error."], "host_values": {"lattice_constants_Å": {"HSE06": [3.15], "r²SCAN+rVV10": [3.172], "rev-vdW-DF2": [3.17]}, "bonds_in_HSE06_Å": {"Mo–S": [2.39]}, "band_gap_eV": {"HSE06": 2.22, "screened hybrid": 2.75, "r²SCAN+rVV10": 1.77, "rev-vdW-DF2": 1.73, "r²SCAN+rVV10 with spin–orbit coupling": 1.73, "G₀W₀ from r²SCAN, on HSE06's structure": 2.49}, "valence_band_from_the_vacuum_eV": {"HSE06": -6.38, "screened hybrid": -6.66, "r²SCAN+rVV10": -6.16, "rev-vdW-DF2": -6.16, "r²SCAN+rVV10 with spin–orbit coupling": -6.12}, "static_screening_length_in_r²SCAN+rVV10_Å": 42.2, "formation_energy_eV_per_formula_unit": {"HSE06": -2.92, "r²SCAN+rVV10": -2.78, "rev-vdW-DF2": -2.68}}, "formation_energy_when_neutral_eV": {"from bcc Nb, graphite, bcc Mo and α-S": {"HSE06": 3.58, "r²SCAN+rVV10": 3.49, "rev-vdW-DF2": 3.5}, "on the two limits": "They are lower bounds, since a guest's own compounds with the host's elements may form first, which can raise them by several eV.", "Mo-rich, with Nb from bcc Nb and C from graphite": {"HSE06": 2.12, "r²SCAN+rVV10": 2.1, "rev-vdW-DF2": 2.16}, "S-rich, with Nb from bcc Nb and C from graphite": {"HSE06": 0.66, "r²SCAN+rVV10": 0.71, "rev-vdW-DF2": 0.83}}, "energy_to_part_it_into_its_two_neutral_defects_eV": {"HSE06": 0.08, "r²SCAN+rVV10": 0.01, "rev-vdW-DF2": 0.02}, "charge_with_the_Fermi_level_at_mid_gap": {"HSE06": "-1", "screened hybrid": "-1", "r²SCAN+rVV10": "-1", "rev-vdW-DF2": "-1"}, "charges_stable_within_the_gap": {"HSE06": [1, 0, -1], "screened hybrid": [1, 0, -1, -2]}, "charge_transition_levels": [{"transition": "(+1/0)", "from_the_vacuum_eV": {"HSE06": -6.3, "screened hybrid": -6.31, "r²SCAN+rVV10": -6.28, "rev-vdW-DF2": -6.32, "r²SCAN+rVV10 with spin–orbit coupling": -6.28}, "above_the_valence_band_eV": {"HSE06": 0.07, "screened hybrid": 0.35, "r²SCAN+rVV10": -0.12, "rev-vdW-DF2": -0.16, "r²SCAN+rVV10 with spin–orbit coupling": -0.16}, "below_the_conduction_band_eV": {"HSE06": 2.15, "screened hybrid": 2.4, "r²SCAN+rVV10": 1.89, "rev-vdW-DF2": 1.89, "r²SCAN+rVV10 with spin–orbit coupling": 1.88}}, {"transition": "(0/-1)", "from_the_vacuum_eV": {"HSE06": -5.46, "screened hybrid": -5.49, "r²SCAN+rVV10": -5.46, "rev-vdW-DF2": -5.51, "r²SCAN+rVV10 with spin–orbit coupling": -5.46}, "above_the_valence_band_eV": {"HSE06": 0.91, "screened hybrid": 1.17, "r²SCAN+rVV10": 0.7, "rev-vdW-DF2": 0.65, "r²SCAN+rVV10 with spin–orbit coupling": 0.67}, "below_the_conduction_band_eV": {"HSE06": 1.31, "screened hybrid": 1.59, "r²SCAN+rVV10": 1.07, "rev-vdW-DF2": 1.08, "r²SCAN+rVV10 with spin–orbit coupling": 1.06}}, {"transition": "(-1/-2)", "from_the_vacuum_eV": {"HSE06": -3.84, "screened hybrid": -3.92, "r²SCAN+rVV10": -3.89, "rev-vdW-DF2": -3.86, "r²SCAN+rVV10 with spin–orbit coupling": -3.88}, "above_the_valence_band_eV": {"HSE06": 2.53, "screened hybrid": 2.74, "r²SCAN+rVV10": 2.27, "rev-vdW-DF2": 2.3, "r²SCAN+rVV10 with spin–orbit coupling": 2.24}, "below_the_conduction_band_eV": {"HSE06": -0.31, "screened hybrid": 0.01, "r²SCAN+rVV10": -0.51, "rev-vdW-DF2": -0.58, "r²SCAN+rVV10 with spin–orbit coupling": -0.51}}], "agreement_of_the_methods": "HSE06, r²SCAN+rVV10 and rev-vdW-DF2 agree on the sign of the formation energy from the elements, and span 0.09 eV, or 3% of the largest. HSE06, screened hybrid, r²SCAN+rVV10 and rev-vdW-DF2 agree on its charge at mid-gap. From the vacuum, the 4 functionals' (+1/0) levels span 0.04 eV, or 2% of HSE06's gap. From the vacuum, the 4 functionals' (0/-1) levels span 0.05 eV, or 2% of HSE06's gap. From the vacuum, the 4 functionals' (-1/-2) levels span 0.08 eV, or 4% of HSE06's gap.", "states": [{"charge": 1, "method": "HSE06", "net_spin_μB": 0, "structure": "One Nb lies 0.07 Å sideways from a site of Mo, with 1 C at 2.17 Å, 5 S at 2.40 (×2), 2.42 (×2) and 2.46 Å and 6 Mo at 3.12 (×2), 3.21 (×2) and 3.33 (×2) Å. One C lies 1.09 Å inwards and 0.23 Å sideways from a site of S, with 2 Mo at 1.95 Å, 1 S at 2.00 Å and 1 Nb at 2.17 Å. The two sites are 2.39 Å apart. The Nb and the C are 2.17 Å apart.", "Bader_charges_e": ["Nb +1.78", "C -0.94"], "one_electron_levels_in_the_gap_eV": {"HSE06": ["0.74: empty, 48% on Mo, 28% on S, 14% on Nb, 10% on C", "1.82: empty, 70% on Mo, 26% on S"], "r²SCAN+rVV10 with spin–orbit coupling": ["0.32 (×2): empty", "1.36 (×2): empty"]}, "charge_correction_eV": 0.77, "nearest_atoms": ["Nb 0.00 -1.34 -0.03", "C 0.00 0.78 0.41", "Mo 1.73 1.50 -0.12", "Mo -1.73 1.49 -0.12", "S 0.00 0.58 -1.58", "S -1.63 -2.16 1.53", "S 1.63 -2.15 1.53", "S -1.62 -2.23 -1.60", "S 1.62 -2.22 -1.59", "Mo -1.60 -4.01 0.00", "Mo 1.60 -4.00 0.00", "S 1.59 3.25 1.50", "S -1.59 3.25 1.50", "S 3.18 0.56 1.50", "S -3.18 0.56 1.51", "Mo -3.20 -1.24 -0.05", "Mo 3.20 -1.24 -0.05", "Mo 0.00 4.17 -0.04", "S -1.62 3.32 -1.63", "S 1.62 3.33 -1.63"], "next_states_found": [{"higher_by_eV": {"HSE06": 0.19}, "net_spin_μB": 2, "structure": "One Nb lies 0.06 Å along the normal and 0.12 Å sideways from a site of Mo, with 1 C at 2.07 Å, 5 S at 2.42 (×4) and 2.48 Å and 6 Mo at 3.09 (×2), 3.20 (×2) and 3.38 (×2) Å. One C lies 1.02 Å inwards and 0.05 Å sideways from a site of S, with 2 Mo at 2.01 Å, 1 Nb at 2.07 Å and 1 S at 2.07 Å. The two sites are 2.39 Å apart. The Nb and the C are 2.06 Å apart."}]}, {"charge": 0, "method": "HSE06", "net_spin_μB": 1, "structure": "One Nb lies 0.07 Å sideways from a site of Mo, with 1 C at 2.11 Å, 5 S at 2.42 (×4) and 2.46 Å and 6 Mo at 3.12 (×2), 3.20 (×2) and 3.29 (×2) Å. One C lies 0.94 Å inwards and 0.12 Å sideways from a site of S, with 2 Mo at 1.98 Å and 1 Nb at 2.11 Å. The two sites are 2.39 Å apart. The Nb and the C are 2.12 Å apart.", "largest_moments_μB": ["Nb 0.23", "Mo 0.14", "Mo 0.12", "Mo 0.10", "C 0.08"], "Bader_charges_e": ["Nb +1.77", "C -0.91"], "one_electron_levels_in_the_gap_eV": {"HSE06": ["0.15: up, filled, 53% on Mo, 28% on S, 12% on Nb, 7% on C", "2.21: up, empty, 59% on Mo, 28% on S, 9% on C", "0.82: down, empty, 49% on Mo, 27% on S, 14% on Nb, 9% on C"], "r²SCAN+rVV10 with spin–orbit coupling": ["0.10: filled", "0.40: empty", "1.37: empty", "1.42: empty"]}, "nearest_atoms": ["Nb 0.00 -1.01 -0.09", "C 0.00 1.01 0.55", "Mo 1.66 1.85 -0.12", "Mo -1.66 1.84 -0.12", "S 0.00 0.93 -1.62", "S 1.61 -1.83 1.51", "S -1.61 -1.83 1.51", "S -1.64 -1.90 -1.63", "S 1.64 -1.90 -1.62", "Mo -1.60 -3.68 -0.02", "Mo 1.60 -3.68 -0.02", "S -1.57 3.59 1.49", "S 1.57 3.60 1.49", "S 3.14 0.90 1.49", "S -3.14 0.89 1.49", "Mo -3.19 -0.92 -0.05", "Mo 3.19 -0.92 -0.05", "Mo 0.00 4.53 -0.05"]}, {"charge": -1, "method": "HSE06", "net_spin_μB": 0, "structure": "One Nb lies 0.05 Å along the normal from a site of Mo, with 1 C at 2.06 Å, 5 S at 2.44 (×4) and 2.48 Å and 6 Mo at 3.16 (×2), 3.18 (×2) and 3.20 (×2) Å. One C lies 0.75 Å inwards from a site of S, with 2 Mo at 2.00 Å and 1 Nb at 2.06 Å. The two sites are 2.39 Å apart. The Nb and the C are 2.06 Å apart.", "Bader_charges_e": ["Nb +1.74", "C -0.93"], "one_electron_levels_in_the_gap_eV": {"HSE06": ["0.21: filled, 64% on Mo, 27% on S, 6% on Nb", "0.29: filled, 50% on Mo, 28% on S, 13% on Nb, 9% on C", "1.91: empty, 38% on S, 30% on Mo, 29% on C"], "r²SCAN+rVV10 with spin–orbit coupling": ["0.16 (×2): filled", "0.25 (×2): filled", "1.35 (×2): empty"]}, "charge_correction_eV": 0.76, "nearest_atoms": ["Nb 0.00 -0.94 -0.11", "C 0.00 0.94 0.73", "Mo 1.58 1.84 -0.12", "Mo -1.58 1.84 -0.12", "S 1.60 -1.82 1.51", "S -1.60 -1.82 1.51", "S 1.64 -1.89 -1.63", "S -1.64 -1.89 -1.63", "S 0.00 0.94 -1.73", "S 3.10 0.89 1.48", "S -3.10 0.89 1.48", "S -1.55 3.61 1.48", "S 1.55 3.61 1.48", "Mo 1.60 -3.67 -0.03", "Mo -1.60 -3.67 -0.03", "Mo 3.18 -0.93 -0.05", "Mo -3.18 -0.93 -0.05", "Mo 0.00 4.56 -0.06"]}, {"charge": -2, "method": "HSE06", "net_spin_μB": 1, "structure": "One Nb lies 0.05 Å along the normal and 0.05 Å sideways from a site of Mo, with 1 C at 2.09 Å, 5 S at 2.45 (×4) and 2.47 Å and 6 Mo at 3.09 (×2), 3.17 (×2) and 3.21 (×2) Å. One C lies 0.57 Å inwards and 0.06 Å sideways from a site of S, with 2 Mo at 2.02 Å and 1 Nb at 2.09 Å. The two sites are 2.39 Å apart. The Nb and the C are 2.10 Å apart.", "largest_moments_μB": ["C 0.48", "S 0.07", "Mo 0.06", "Mo 0.06"], "Bader_charges_e": ["Nb +1.74", "C -1.00"], "one_electron_levels_in_the_gap_eV": {"HSE06": ["0.13: up, filled, 59% on Mo, 31% on S, 7% on Nb", "0.30: up, filled, 63% on Mo, 27% on S, 7% on Nb", "0.36: up, filled, 53% on Mo, 26% on S, 11% on C, 10% on Nb", "1.11: up, filled, 35% on Mo, 34% on S, 25% on C, 6% on Nb", "0.20: down, filled, 58% on Mo, 32% on S, 9% on Nb", "0.31: down, filled, 63% on Mo, 27% on S, 6% on Nb", "0.47: down, filled, 46% on Mo, 27% on S, 16% on Nb, 11% on C"], "r²SCAN+rVV10 with spin–orbit coupling": ["0.11: filled", "0.16: filled", "0.27 (×2): filled", "0.36: filled", "0.44: filled", "1.05: filled"]}, "charge_correction_eV": 3.08, "nearest_atoms": ["Nb 0.00 -0.92 -0.10", "C 0.00 0.92 0.91", "Mo -1.53 1.77 -0.10", "Mo 1.53 1.77 -0.10", "S 1.58 -1.85 1.52", "S -1.58 -1.85 1.52", "S 1.63 -1.91 -1.62", "S -1.63 -1.91 -1.62", "S 0.00 0.91 -1.77", "S 3.08 0.86 1.48", "S -3.08 0.86 1.48", "S -1.55 3.56 1.49", "S 1.55 3.56 1.49", "Mo -3.16 -0.97 -0.04", "Mo -1.59 -3.70 -0.02", "Mo 1.59 -3.70 -0.03", "Mo 3.17 -0.97 -0.05"]}], "lowest_neutral_shapes_of_the_search": [{"method": "r²SCAN+rVV10, roughly, in the small cell", "above_the_lowest_eV": 0.0, "net_spin_μB": 1, "structure": "One Nb lies on a site of Mo, with 1 C at 2.12 Å, 5 S at 2.43 (×3), 2.45 and 2.49 Å and 6 Mo at 3.15, 3.17 (×2), 3.22 (×2) and 3.25 Å. One C lies 0.81 Å inwards and 0.11 Å sideways from a site of S, with 2 Mo at 1.97 and 2.00 Å and 1 Nb at 2.12 Å. The two sites are 2.41 Å apart. The Nb and the C are 2.12 Å apart."}, {"method": "r²SCAN+rVV10, roughly, in the small cell", "above_the_lowest_eV": 1.84, "net_spin_μB": 1, "structure": "One Nb lies 0.09 Å sideways from a site of Mo, with 5 S at 2.41, 2.43 (×3) and 2.45 Å and 6 Mo at 3.19 (×2), 3.21 (×3) and 3.24 Å. One C lies 0.51 Å inwards and 1.03 Å sideways from a site of S, with 1 S at 1.76 Å and 3 Mo at 2.01, 2.08 and 2.73 Å. The two sites are 2.40 Å apart. Of the host's atoms, these have drawn apart: Mo–S from 2.40 to 3.10 Å. The Nb and the C are 2.95 Å apart."}, {"method": "r²SCAN+rVV10, roughly, in the small cell", "above_the_lowest_eV": 1.89, "net_spin_μB": 1, "structure": "One Nb lies 0.10 Å along the normal from a site of Mo, with 1 C at 2.15 Å, 5 S at 2.42, 2.45 (×2), 2.48 and 2.52 Å and 6 Mo at 3.13, 3.16, 3.20 (×2), 3.25 and 3.40 Å. One C lies 0.48 Å inwards and 1.21 Å sideways from a site of S, with 1 S at 1.81 Å, 2 Mo at 1.96 and 2.71 Å and 1 Nb at 2.15 Å. From it, that site's other neighbours are 1 Mo at 3.26 Å. The two sites are 2.40 Å apart. The Nb and the C are 2.14 Å apart."}], "run_times": ["r²SCAN+rVV10 single point in our DFT code (48 atoms): 16 s on 4 vCPUs (AMD EPYC).", "r²SCAN+rVV10 rough relaxations of the search, up to eight in turn, in our DFT code, 18 runs (48 atoms): 55 to 1,082 s each on 4 vCPUs (AMD EPYC 9755).", "relaxations with a learned potential, and not DFT (48 atoms): 3 s on one shared H100.", "relaxations with the learned potential PET-MAD, and not DFT (48 atoms): 77 s on 16 vCPUs (Intel Xeon).", "r²SCAN+rVV10 single point in our DFT code, 6 runs (108 atoms): 25 to 114 s each on 16 vCPUs (AMD EPYC, AMD EPYC 9755, Intel Xeon 6975P-C).", "r²SCAN+rVV10 relaxation in our DFT code, 9 runs (108 atoms): 70 to 181 s each on 16 vCPUs (AMD EPYC 9755, Intel Xeon 6975P-C).", "HSE06 single point in our DFT code (108 atoms): 13 s on one H200.", "HSE06 relaxation in our DFT code, 12 runs (108 atoms): 12 to 34 s each on one H100.", "HSE06 search for a lower electronic state in our DFT code, 4 runs (108 atoms): 28 to 39 s each on one H100.", "r²SCAN+rVV10 search for a lower electronic state in our DFT code, 4 runs (108 atoms): 216 to 449 s each on 16 vCPUs (AMD EPYC 9755, Intel Xeon 6975P-C).", "screened hybrid single point in our DFT code (108 atoms): 22 s on one H200.", "screened hybrid single point with a search for a lower electronic state in our DFT code, 4 runs (108 atoms): 32 to 76 s each on one H100.", "rev-vdW-DF2 single point in our DFT code (108 atoms): 21 s on 16 vCPUs (AMD EPYC).", "rev-vdW-DF2 relaxation with a search for a lower electronic state in our DFT code, 4 runs (108 atoms): 81 to 232 s each on 16 vCPUs (AMD EPYC 9755, Intel Xeon 6975P-C).", "r²SCAN+rVV10 spin–orbit single point in our DFT code (108 atoms): 10 s on one H200.", "r²SCAN+rVV10 spin–orbit single point with a search for a lower electronic state in our DFT code, 4 runs (108 atoms): 16 to 31 s each on one H100."]}